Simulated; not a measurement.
{"formula": "Zr3AuZn2", "space_group": "P4/mmm", "property": "orbital make-up of the electronic states", "method": {"name": "r²SCAN, with Löwdin's projections of the states", "program": "our DFT code", "known_error": "In our tests on 61 crystals, our DFT code and VASP agreed within 0.05 eV on a centre and 1 point on a share nine times in ten, but another choice of orbitals often changes a share by 10 to 60% of itself, and typically moves a centre by 0.1 eV, or by 0.3 for an early metal's d and 0.7 for a metal's p."}, "notes": ["Our DFT code projects the states on free atoms' orbitals, made orthogonal by Löwdin's method, and our own script averages over energy, so counts and shares are approximate.", "A shell's centre is the mean energy of the middle 80% of its filled states, over all its element's atoms, and its marks are the means around their 10% and 90% points. Its count includes its share of the bonds, so a formally empty shell has one too.", "In our tests against measurement (in arXiv:1505.05245 and arXiv:2007.11150), r²SCAN put the d states of Zn and Cd 1.6 to 3.2 eV too high.", "Energies are from the Fermi level, and states are counted down to −12 eV, or −17 for Zr 4d and Zn 3d. A shell may have gaps between its marks, so its centre is a mean and needn't be a level. Weight in a distant band can pull a mark far out, and the centre too.", "Densities of states are of both spins, and are converged to about 5%, except beside narrow peaks and in dips. Those at the Fermi level are averaged over about 0.1 eV, so beside a steep edge they take in its tail.", "The rest of the states lies in shells that aren't named, such as most elements' outer s, or in no orbital, as between the atoms. Most metals' empty p shells aren't projected on, so their neighbours' counts and shares take in part of that weight.", "These states are calculated without spin–orbit coupling, which would split Au 5d."], "structure": {"cell": {"a": 3.323, "c": 10.256}, "sites": [["Zr", "1a", 0, 0, 0], ["Zr", "2g", 0, 0, 0.3245], ["Au", "1d", 0.5, 0.5, 0.5], ["Zn", "2h", 0.5, 0.5, 0.1615]], "relaxed_in": "r²SCAN", "starting_structure": "a calculated one from the Alexandria database"}, "values": {"filled_shells": {"Zr 4d": {"electrons_per_atom": 3.4, "centre_eV": -1.9, "lower_mark_eV": -5.4, "upper_mark_eV": -0.3}, "Au 5d": {"electrons_per_atom": 9.5, "centre_eV": -5.22, "lower_mark_eV": -6.0, "upper_mark_eV": -3.8}, "Zn 3d": {"electrons_per_atom": 9.9, "centre_eV": -7.38, "lower_mark_eV": -7.5, "upper_mark_eV": -7.2}}, "states_at_the_fermi_level_per_eV_per_atom": 0.72, "mean_states_per_eV_per_atom_in_ranges_from_the_fermi_level": {"−1.5 to 0 eV": 0.76, "−0.3 to 0 eV": 0.8, "0 to 0.3 eV": 0.64, "0 to 1.5 eV": 0.79}, "shares_at_the_fermi_level_percent": {"Zr 4d": 76, "Au 5d": 6, "the rest": 18}, "states_at_the_fermi_level_per_eV_per_atom_of_its_element": {"Zr 4d": 1.1, "Au 5d": 0.24, "Zn 3d": 0.01}}, "ground_state": {"method": "r²SCAN", "program": "our DFT code", "energy_above_hull_meV_per_atom": 48, "magnetic_order": "none"}, "notes_on_the_results": {"notes": ["Within 1.5 eV of the Fermi level the density of states, per eV and atom and averaged over about 0.1 eV, is highest (1.18) at +0.60 eV. Within 1.5 eV of the Fermi level it is lowest (0.54) at +0.30 eV."]}, "run_times": {"this_property": ["Our DFT code, r²SCAN single point with density of states (6 atoms, 484 k-points, 2,800-point k-mesh for the density of states): 34 s on 4 vCPUs (AMD EPYC)."]}}